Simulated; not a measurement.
{"formula": "Ti6TaPt5", "space_group": "P2/m", "property": "plasma frequency and Fermi velocity", "method": {"name": "r²SCAN", "program": "The DFT code and BoltzTraP2 26.3.1", "known_error": "In our tests on 28 metals, its plasma frequencies missed the measured ones by 13% in the median and were mostly too high, most of all in the magnets Fe and FeSn, at 1.7 and 2.6 times the measured."}, "notes": ["BoltzTraP2 interpolated the bands from 3146 irreducible k-points. The sums over the Fermi surface are at 300 K, without spin–orbit coupling. The plasma frequency is Drude's, unscreened. All electrons are taken to have one mean free path λ, which isn't calculated. Correlations that make electrons heavier are left out.", "These are the figures of the magnetic order that is given, and can change much with that order.", "The remaining notes are on the crystal's structure and ground state.", "r²SCAN can give a metal moments that are too large, or that the real one lacks, and can choose the wrong order."], "values": {"plasma_frequency_eV": 3.0, "rms_fermi_velocity_1e5_m_per_s": 3.03, "resistivity_times_mean_free_path_1e-16_ohm_m2": 17.8, "lowest_plasma_frequency_eV": 2.0, "highest_plasma_frequency_eV": 3.56, "resistivity_times_mean_free_path_along_best_axis_1e-16_ohm_m2": 13.8, "resistivity_times_mean_free_path_along_worst_axis_1e-16_ohm_m2": 33.3}, "structure": {"cell": {"a": 4.576, "b": 6.194, "c": 6.892, "beta": 103.65}, "sites": [["Ti", "2i", 0, 0.2507, 0], ["Ti", "4o", 0.3699, 0.246, 0.6556], ["Ta", "1d", 0.5, 0, 0], ["Pt", "1e", 0.5, 0.5, 0], ["Pt", "2m", 0.1096, 0, 0.3198], ["Pt", "2n", 0.1038, 0.5, 0.317]], "relaxed_in": "r²SCAN", "starting_structure": "a calculated one from the Alexandria database"}, "ground_state": {"method": "r²SCAN", "program": "dft", "energy_above_hull_meV_per_atom": 79, "magnetic_order": "antiferromagnetic"}, "notes_on_the_results": {"notes": ["The plasma frequency is 3.56 eV along b, 3.21 along [10−1] and 2.00 at 24° from [101], with a root mean square of 3.00. On their own k-mesh, these sums have 0.59 states per eV and atom at the Fermi level.", "The resistivity times λ is 13.8 × 10⁻¹⁶ Ω m² along b, 15.3 at 2° from [10−1] and 33.3 at 25° from [101], with a harmonic mean of 17.8."]}, "run_times": {"this_property": ["r²SCAN single point with band energies, 22 runs (24 atoms, 240 k-points, spin-polarised): from 83 s (bands at 214 k-points) to 5.3 min (bands at 291 k-points) on 16 vCPUs, summing to 69 min.", "BoltzTraP2, band interpolation and Boltzmann transport, 5 runs (24 atoms): from 4 s (30 bands, 63 irreducible k-points) to 69 s (32 bands, 3,146 irreducible k-points) on 4 vCPUs (Intel Xeon), summing to 98 s.", "Together these used 18 vCPU-hours."]}}